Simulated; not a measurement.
{"formula": "Ba2V2Te2O11", "space_group": "P2_1/m", "property": "relaxed structure and ground state", "method": {"name": "r²SCANh", "program": "dft", "in_general": "The crystal is relaxed with density functional theory in a plane-wave PAW code, using r²SCANh, a hybrid of r²SCAN with a tenth of exact exchange, with spin. DFT starts from a learned potential's guess (PET-MAD or PET-OMat) where that lies near the starting structure, and from the starting structure too where the guess goes far. A few collinear magnetic orders are tried wherever a moment survives, and the relaxation keeps the starting symmetry unless such an order lowers it. All this is at 0 K, for perfectly ordered crystals, without zero-point energy, spin–orbit coupling, a Hubbard U or long-range dispersion forces. Here r²SCAN relaxes each crystal first and searches its magnetic orders. r²SCANh then relaxes it again on a coarser k-mesh, and its energy is corrected to the usual mesh by the change that r²SCAN shows between the two. That leaves an error of about 2 meV per atom in an insulator, and up to 20 in a metal. Where both functionals give a crystal no moments and a gap of over 0.15 eV, and r²SCAN shows that the coarser mesh displaces its structure, that is corrected in the same way."}, "structure": {"cell": {"a": 7.516, "b": 7.666, "c": 9.617, "beta": 93.87}, "sites": [["Ba", "2e", 0.1318, 0.25, 0.3549], ["Ba", "2e", 0.8666, 0.25, 0.928], ["V", "2e", 0.3882, 0.25, 0.0745], ["V", "2e", 0.6862, 0.25, 0.5128], ["Te", "4f", 0.2885, 0.0366, 0.738], ["O", "2e", 0.1968, 0.25, 0.6462], ["O", "2e", 0.3365, 0.25, 0.8888], ["O", "2e", 0.4855, 0.25, 0.4358], ["O", "2e", 0.6132, 0.25, 0.1155], ["O", "2e", 0.6814, 0.25, 0.6823], ["O", "4f", 0.0825, 0.5194, 0.8188], ["O", "4f", 0.1952, 0.5678, 0.5517], ["O", "4f", 0.2956, 0.0757, 0.1412]], "relaxed_in": "r²SCANh", "starting_structure": "a measured one from the Crystallography Open Database", "before_relaxation": {"space_group": "P2_1/m", "cell": {"a": 7.508, "b": 7.669, "c": 9.571, "beta": 93.57}, "sites": [["Ba", "2e", 0.128, 0.25, 0.3601], ["Ba", "2e", 0.8707, 0.25, 0.9299], ["V", "2e", 0.3898, 0.25, 0.077], ["V", "2e", 0.6846, 0.25, 0.5144], ["Te", "4f", 0.2884, 0.0362, 0.739], ["O", "2e", 0.1929, 0.25, 0.6481], ["O", "2e", 0.3382, 0.25, 0.8904], ["O", "2e", 0.4839, 0.25, 0.437], ["O", "2e", 0.6163, 0.25, 0.1204], ["O", "2e", 0.6766, 0.25, 0.6842], ["O", "4f", 0.0812, 0.5203, 0.8214], ["O", "4f", 0.1947, 0.5665, 0.5503], ["O", "4f", 0.2966, 0.0747, 0.1442]]}}, "values": {"volume_Å3_per_atom": 16.26, "density_g_per_cm3": 4.85, "band_gap_eV": 4.39, "least_direct_gap_eV": 4.41, "magnetic_order": "none"}, "measured": ["Measured at an unlisted temperature: a = 7.508 Å, b = 7.669 Å, c = 9.571 Å and β = 93.57° (Zhang et al., Inorganic Chemistry, 2010; COD 4317374). The relaxed volume is 0.5% larger. In the measured cell, the relaxed fractional coordinates put every atom within 0.06 Å of its measured place."], "notes_on_the_results": {"notes": ["Relaxed Ba₂V₂Te₂O₁₁: space group P2_1/m, 34 atoms in the primitive cell, 16.26 Å³ per atom, 4.85 g/cm³", "Neighbours: Ba1 has 10 O at 2.72 to 3.10 Å. Ba2 has 8 O at 2.66 to 3.01 Å [1 more O at 3.58 Å]. V1 and V2 have 4 O at 1.63 to 1.80 Å [VO₄ tetrahedron, angles 103 to 113°]. Te has 4 O at 1.83 to 2.20 Å. O1 has 2 Te at 1.96 Å (113° apart) and 1 Ba at 2.81 Å. O2 has 1 V at 1.80 Å and 2 Te at 2.20 Å. O3, O4 and O5 have 1 V at 1.63 to 1.71 Å and 1 Ba at 2.66 to 2.72 Å. O6 has 1 Te at 1.83 Å and 3 Ba (1 at 2.85, 1 at 2.87 and 1 at 3.01 Å). O7 has 1 V at 1.79 Å, 1 Te at 2.04 Å (V–O–Te 117°) and 2 Ba at 3.02 and 3.10 Å. O8 has 1 V at 1.66 Å and 2 Ba at 2.80 and 2.84 Å. The shortest Ba–V distance is 3.42 Å.", "Formation energy: −2.341 eV per atom, from bcc Ba (space group Im-3m), bcc V (space group Im-3m), trigonal Te (space group P3_121) and O₂ molecules.", "Magnetism: no moments.", "r²SCAN had relaxed the crystal to 16.34 Å³ per atom.", "Band gap (r²SCANh): 4.39 eV, indirect, from the zone-boundary point k = (0.5, 0, 0) to the zone-boundary point k = (0.5, 0, −0.5). The least direct gap is 4.41 eV, at the zone-boundary point k = (0.5, 0, 0). On this structure r²SCAN's gap is 3.59 eV, and its least direct gap is 3.61 eV. Here k is in the reciprocal axes of the conventional cell."]}, "run_times": {"this_calculation": ["The learned potential PET-OMat, first guess at the structure, which DFT may not use (34 atoms): 14 s on 4 vCPUs (Intel Xeon).", "r²SCAN single point, 3 runs (34 atoms): from 13 s (3×3×3 k-mesh, spin-polarised) to 16 s (72 k-points) on 16 vCPUs (AMD EPYC), summing to 44 s.", "r²SCAN single point (34 atoms, 8 k-points): 11 s on 4 vCPUs (AMD EPYC).", "r²SCAN relaxation (34 atoms, 3×3×3 k-mesh, 9 steps): 20 s on 16 vCPUs (AMD EPYC).", "r²SCANh relaxation (34 atoms, 8 k-points, 7 steps): 69 s on 16 vCPUs (AMD EPYC).", "r²SCAN single point with band energies, 2 runs (34 atoms, 3×3×3 k-mesh): 13 s (bands at 20 k-points) and 69 s (bands at 54 k-points) on 16 vCPUs.", "r²SCANh single point with band energies (34 atoms, 12 k-points, bands at 2 k-points): 24 s on 16 vCPUs (AMD EPYC).", "Together these used 65 vCPU-minutes."]}}